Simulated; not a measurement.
{"series": "on α-cristobalite SiO₂(101) with 4.9 single silanols per nm²: first VL₄ binds at O–H and loses L as HL; and in this step H₂O replaces the grafted group's L with OH, releasing HL, helped by one H₂O from the gas, which passes the proton on", "what_changes": "the ligand L", "about": "These values are gathered from the members' own records, and the series may have further members that aren't given here. A pair of members is compared in the methods that have both. The methods disagree on it if two put it in opposite orders, each by more than any stated margin, and it's otherwise too close to tell if one is within that margin. Signs are counted likewise. A percentage is null where the mean size is within the margin. Agreement between methods doesn't show that they're right.", "quantities": [{"quantity": "the saddle's energy from the gas, in eV", "methods_and_checks": ["Plane-wave PAW DFT on slabs in the DFT code, with no zero-point terms. A learned potential proposed the structures, r²SCAN+rVV10 converged them, and any other method is a single point on those. This sort of step missed our check against measurements. Against 4 measured apparent activation energies, of silanes with silica's OH and of water with Al–CH₃, with zero-point terms added, r²SCAN+rVV10 was off by 0.27 eV on average (31% of their mean size), and too low in 2. On the same structures the error was 0.26 eV (30%) in HSE06-D3(BJ), 0.28 eV (33%) in rev-vdW-DF2, 0.48 eV (56%) in RPBE. Of 5 differences over 0.3 eV between those cases, r²SCAN+rVV10 had the right sign in 3, and was off by 0.45 eV (55%) on average. One reference was measured in supercritical CO₂, and one is our slope through two measured rates. No barrier of a metal precursor, or on a nitride, was checked. As a rough test of energies, one molecule's ligand exchanges in r²SCAN+rVV10 released this share of a whole cycle's measured heat, which includes the film's condensation: 72% for Al₂O₃. RPBE has no dispersion term, so can put a state that dispersion binds, as it does a large adsorbed molecule, far too high. The methods' agreement is therefore also counted without it. A value “on a cluster” is a hybrid's on the slab, corrected to the named method on a cluster that is cut from it, and so isn't independent of that hybrid's."], "members": [{"member": "Cl", "r²SCAN+rVV10": -0.76, "CCSD(T) on a cluster": -0.48, "HSE06-D3(BJ)": -0.65, "rev-vdW-DF2": -0.69, "RPBE": -0.1, "ωB97M-V on a cluster": -0.53}, {"member": "NMe₂", "note": "Its own record lists a doubt. Its path was built on a form of the surface that lies above the prepared one, by 0.26 eV in r²SCAN+rVV10.", "r²SCAN+rVV10": -0.42, "CCSD(T) on a cluster": -0.1, "HSE06-D3(BJ)": -0.06, "rev-vdW-DF2": -0.18, "RPBE": 0.97, "ωB97M-V": -0.14}], "agreement": {"margin": 0.03, "all methods but CCSD(T) on a cluster and RPBE and ωB97M-V on a cluster": {"on_each_member's_sign": {"agree": 2, "disagree": 0}, "on_each_pair's_order": {"agree": 1, "disagree": 0}}, "all methods": {"on_each_member's_sign": {"agree": 1, "disagree": 1}, "on_each_pair's_order": {"agree": 1, "disagree": 0}}, "HSE06-D3(BJ) against r²SCAN+rVV10": {"on_each_member's_sign": {"agree": 2, "disagree": 0}, "on_each_pair's_order": {"agree": 1, "disagree": 0}, "mean_difference": 0.235, "mean_absolute_difference_as_percent_of_the_mean_size": 39.8, "mean_absolute_difference_in_changes_between_members_as_percent_of_their_mean_size": 73.5}, "rev-vdW-DF2 against r²SCAN+rVV10": {"on_each_member's_sign": {"agree": 2, "disagree": 0}, "on_each_pair's_order": {"agree": 1, "disagree": 0}, "mean_difference": 0.155, "mean_absolute_difference_as_percent_of_the_mean_size": 26.3, "mean_absolute_difference_in_changes_between_members_as_percent_of_their_mean_size": 50.0}, "CCSD(T) on a cluster against r²SCAN+rVV10": {"on_each_member's_sign": {"agree": 2, "disagree": 0}, "on_each_pair's_order": {"agree": 1, "disagree": 0}, "mean_difference": 0.3, "mean_absolute_difference_as_percent_of_the_mean_size": 50.8, "mean_absolute_difference_in_changes_between_members_as_percent_of_their_mean_size": 11.8}, "RPBE against r²SCAN+rVV10": {"on_each_member's_sign": {"agree": 1, "disagree": 1}, "on_each_pair's_order": {"agree": 1, "disagree": 0}, "mean_difference": 1.02, "mean_absolute_difference_as_percent_of_the_mean_size": 173.7, "mean_absolute_difference_in_changes_between_members_as_percent_of_their_mean_size": 214.7}}}, {"quantity": "the reaction energy, in eV", "methods_and_checks": ["Plane-wave PAW DFT on slabs in the DFT code, with no zero-point terms. A learned potential proposed the structures, r²SCAN+rVV10 converged them, and any other method is a single point on those. This sort of step missed our check against measurements. Against 4 measured apparent activation energies, of silanes with silica's OH and of water with Al–CH₃, with zero-point terms added, r²SCAN+rVV10 was off by 0.27 eV on average (31% of their mean size), and too low in 2. On the same structures the error was 0.26 eV (30%) in HSE06-D3(BJ), 0.28 eV (33%) in rev-vdW-DF2, 0.48 eV (56%) in RPBE. Of 5 differences over 0.3 eV between those cases, r²SCAN+rVV10 had the right sign in 3, and was off by 0.45 eV (55%) on average. One reference was measured in supercritical CO₂, and one is our slope through two measured rates. No barrier of a metal precursor, or on a nitride, was checked. As a rough test of energies, one molecule's ligand exchanges in r²SCAN+rVV10 released this share of a whole cycle's measured heat, which includes the film's condensation: 72% for Al₂O₃. RPBE has no dispersion term, so can put a state that dispersion binds, as it does a large adsorbed molecule, far too high. The methods' agreement is therefore also counted without it. A value “on a cluster” is a hybrid's on the slab, corrected to the named method on a cluster that is cut from it, and so isn't independent of that hybrid's."], "members": [{"member": "Cl", "r²SCAN+rVV10": 0.04, "CCSD(T) on a cluster": -0.01, "HSE06-D3(BJ)": 0.06, "rev-vdW-DF2": 0.04, "RPBE": -0.05, "ωB97M-V on a cluster": -0.01}, {"member": "NMe₂", "note": "Its own record lists a doubt. Its path was built on a form of the surface that lies above the prepared one, by 0.26 eV in r²SCAN+rVV10.", "r²SCAN+rVV10": -0.38, "HSE06-D3(BJ)": -0.35, "rev-vdW-DF2": -0.32, "RPBE": -0.74, "ωB97M-V": -0.39}], "agreement": {"margin": 0.03, "all methods but CCSD(T) on a cluster and RPBE and ωB97M-V on a cluster": {"on_each_member's_sign": {"agree": 2, "disagree": 0}, "on_each_pair's_order": {"agree": 1, "disagree": 0}}, "all methods": {"on_each_member's_sign": {"agree": 1, "disagree": 1}, "on_each_pair's_order": {"agree": 1, "disagree": 0}}, "HSE06-D3(BJ) against r²SCAN+rVV10": {"on_each_member's_sign": {"agree": 2, "disagree": 0}, "on_each_pair's_order": {"agree": 1, "disagree": 0}, "mean_difference": 0.025, "mean_absolute_difference_as_percent_of_the_mean_size": 11.9, "mean_absolute_difference_in_changes_between_members_as_percent_of_their_mean_size": 2.4}, "rev-vdW-DF2 against r²SCAN+rVV10": {"on_each_member's_sign": {"agree": 2, "disagree": 0}, "on_each_pair's_order": {"agree": 1, "disagree": 0}, "mean_difference": 0.03, "mean_absolute_difference_as_percent_of_the_mean_size": 14.3, "mean_absolute_difference_in_changes_between_members_as_percent_of_their_mean_size": 14.3}, "RPBE against r²SCAN+rVV10": {"on_each_member's_sign": {"agree": 1, "disagree": 1}, "on_each_pair's_order": {"agree": 1, "disagree": 0}, "mean_difference": -0.225, "mean_absolute_difference_as_percent_of_the_mean_size": 107.1, "mean_absolute_difference_in_changes_between_members_as_percent_of_their_mean_size": 64.3}}}]}